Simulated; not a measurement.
{"formula": "BaTa2O3(AsO4)2", "space_group": "R-3m", "property": "elastic stiffness", "method": {"name": "r²SCAN, from the stresses under strains of about 1% with the atoms relaxed, at 0 K", "program": "dft", "known_error": "In our tests of r²SCAN on semiconductors and insulators without moments, the bulk modulus was typically 6% from the measured one (167 crystals), and the shear modulus 4%, mostly too high (57)."}, "notes": ["The constants are the independent ones, in Voigt's notation, with x along a and y in the plane of a and b.", "The first three moduli are a polycrystal's, as Hill's means of Reuss's and Voigt's bounds, and they give the sound speeds and the Debye temperature. The hydrostatic bulk modulus is a single crystal's, in the limit of zero pressure. The minimum conductivity is Cahill's estimate of what vibrations alone would carry in the same solid fully disordered, at high temperature, and isn't the crystal's.", "An elastically stable crystal can still have unstable vibrations.", "The values leave out spin–orbit coupling.", "The remaining notes are on the crystal's structure and ground state.", "In a wide-gap oxide of Ti, V, Nb, Ta, Mo or W, the gap in r²SCAN is typically 0 to 15% below the measured edge of absorption, by our tests."], "caution": "The crystal's structure or ground state is in some doubt; see the notes after the results.", "structure": {"cell": {"a": 5.456, "c": 28.942}, "sites": [["Ba", "3a", 0, 0, 0], ["Ta", "6c", 0, 0, 0.1305], ["As", "6c", 0, 0, 0.398], ["O", "6c", 0, 0, 0.341], ["O", "9d", 0.5, 0, 0.5], ["O", "18h", 0.1648, 0.8352, 0.0845]], "relaxed_in": "r²SCAN", "starting_structure": "a calculated one, made by putting other elements into a structure from the Materials Project or the Crystallography Open Database and relaxing it with the learned potential PET-OMat"}, "values": {"bulk_modulus_GPa": 82.9, "shear_modulus_GPa": 50.5, "young_modulus_GPa": 126, "poisson_ratio": 0.25, "elastically_stable": true, "elastic_constants_GPa": {"C11": 196, "C12": 80.6, "C13": 39.3, "C33": 97.4, "C44": 48.8, "C14": 14.6}, "density_g_per_cm3": 5.51, "hydrostatic_bulk_modulus_GPa": 75.9, "bulk_modulus_bounds_GPa": [75.9, 89.8], "shear_modulus_bounds_GPa": [47.9, 53.1], "universal_anisotropy_index": 0.72, "bulk_over_shear_modulus": 1.64, "young_moduli_along_x_y_z_GPa": [149, 149, 86.2], "linear_compressibilities_along_x_y_z_per_TPa": [2.43, 2.43, 8.3], "longitudinal_sound_speed_km_per_s": 5.22, "transverse_sound_speed_km_per_s": 3.03, "mean_sound_speed_km_per_s": 3.36, "debye_temperature_K": 401, "minimum_lattice_thermal_conductivity_W_per_m_K": 1.0}, "ground_state": {"method": "r²SCAN", "program": "dft", "energy_above_hull_meV_per_atom": 13, "magnetic_order": "none"}, "notes_on_the_results": {"notes": ["The remaining notes are on the crystal's structure and ground state.", "The crystal lies 13 meV per atom above another structure of this formula, one from our own calculations in space group R-3c."]}, "run_times": {"this_property": ["r²SCAN relaxation in a fixed cell for the elastic constants, 5 runs (16 atoms, 81 k-points): from 11 s (3 steps) to 18 s (6 steps) on 16 vCPUs (AMD EPYC), summing to 71 s."]}}